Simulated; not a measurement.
{"formula": "Pd4Zn2InSn", "space_group": "P4/mmm", "property": "relaxed structure and formation energy", "method": {"name": "r²SCAN", "program": "dft", "known_error": "On alloys and other crystals with few anions or none in our tests, it missed measured formation enthalpies by 0.05 eV per atom and volumes by 1.5% on average. Its competing phases and elements may have used any of our builds. Put on one zero, their energies agreed within 0.13 meV per atom in nine of ten, but about one magnetic run in fifty ended in another state."}, "notes": ["A learned potential took the relaxation's first steps, and DFT finished it. No distortion of lower symmetry was looked for, except any that an order of spins or orbitals brings, so the crystal may be unstable against one.", "The values with spin–orbit coupling rest on a further run, with no atom moved. All the others leave it out.", "The hull is built from a list of measured and predicted phases of these elements, in the same method. Most of those were relaxed by a learned potential and then loosely by DFT, which in a few left the potential's cell as it was.", "In our tests the cohesive energies of 22 transition metals missed by 0.4 eV per atom on average, and a compound carries its elements' errors in proportion.", "The states at the Fermi level are averaged over about 0.1 eV.", "A label such as Zn1 counts that element's sites, in the structure's order.", "Our list of phases has no other structure of this formula, so none was compared.", "r²SCAN puts grey tin, the reference for Sn, about 0.1 eV per atom too far below white tin, the metal (against the real difference in Mehl et al., arXiv:2010.07168). So a metal's formation energy can be about 0.1 eV too high for each Sn atom, as our fit to measured intermetallics also finds, with a wide scatter. That changes its energy above the hull only where elemental Sn is a competing phase."], "structure": {"cell": {"a": 4.491, "c": 6.283}, "sites": [["Pd", "4i", 0, 0.5, 0.2469], ["Zn", "1a", 0, 0, 0], ["Zn", "1d", 0.5, 0.5, 0.5], ["In", "1b", 0, 0, 0.5], ["Sn", "1c", 0.5, 0.5, 0]], "relaxed_in": "r²SCAN", "before_relaxation": {"source": "a calculated one from the Open Quantum Materials Database", "space_group": "P4/mmm", "cell": {"a": 4.527, "c": 6.397}, "sites": [["Pd", "4i", 0, 0.5, 0.2463], ["Zn", "1a", 0, 0, 0], ["Zn", "1d", 0.5, 0.5, 0.5], ["In", "1b", 0, 0, 0.5], ["Sn", "1c", 0.5, 0.5, 0]]}}, "values": {"formation_energy_eV_per_atom": -0.52, "energy_above_hull_meV_per_atom": 47, "cohesive_energy_eV_per_atom": 3.65, "band_gap_eV": 0.0, "states_at_fermi_level_per_eV_per_atom": 0.34, "unenhanced_sommerfeld_coefficient_mJ_per_K2_per_mol_of_atoms": 0.79, "density_g_per_cm3": 10.35, "volume_Å3_per_atom": 15.84, "magnetic_order": "none", "formation_energy_with_spin_orbit_eV_per_atom": -0.516, "band_gap_with_spin_orbit_eV": 0.0, "states_at_fermi_level_with_spin_orbit_per_eV_per_atom": 0.34, "dimensions_of_bonding": 3, "is_polar": false, "nearest_neighbours_Å": {"Pd–Sn": 2.73, "Pd–Zn": 2.73, "Pd–In": 2.75}, "neighbours": {"Pd": "4 Zn (2 at 2.73 and 2 at 2.75 Å), 2 Sn at 2.73 Å, 2 In at 2.75 Å and 6 Pd (1 at 3.10 and 5 at 3.18 Å)", "Zn1": "8 Pd at 2.73 Å, 2 In at 3.14 Å and 4 Sn at 3.18 Å", "Zn2": "8 Pd at 2.75 Å, 2 Sn at 3.14 Å and 4 In at 3.18 Å", "In": "8 Pd at 2.75 Å and 6 Zn (2 at 3.14 and 4 at 3.18 Å)", "Sn": "8 Pd at 2.73 Å and 6 Zn (2 at 3.14 and 4 at 3.18 Å)"}, "lowest_mixture_of_other_formulas": [{"formula": "PdZn", "space_group": "P4/mmm", "share_of_atoms": 0.5, "formation_energy_eV_per_atom": -0.596, "structure_is_from": "the Materials Project"}, {"formula": "PdSn", "space_group": "Pnma", "share_of_atoms": 0.25, "formation_energy_eV_per_atom": -0.503, "structure_is_from": "the Materials Project"}, {"formula": "Pd13In9", "space_group": "P-3m1", "share_of_atoms": 0.131, "formation_energy_eV_per_atom": -0.588, "structure_is_by_analogy": true}, {"formula": "Pd2In3", "space_group": "P-3m1", "share_of_atoms": 0.119, "formation_energy_eV_per_atom": -0.556, "structure_is_from": "the Materials Project"}], "energy_above_that_mixture_meV_per_atom": 47}, "notes_on_the_results": {"notes": ["The formation energy is relative to fcc Pd (ferromagnetic in r²SCAN, unlike the real metal; the moments lower that metal by about 10 meV per Pd atom), hcp Zn, tetragonal In and grey Sn.", "No lower state came from starting with parallel spins."]}, "run_times": {"relaxation_and_ground_state": ["The learned potential PET-MAD, first guess at the structure, which DFT may not use (8 atoms): 11 s on 4 vCPUs (AMD EPYC).", "r²SCAN single point, 5 runs (8 atoms): from 7 s (256 k-points, light settings) to 16 s (720 k-points) on 4 vCPUs (AMD EPYC), summing to 58 s.", "r²SCAN relaxation (8 atoms, 294 k-points, 6 steps): 14 s on 4 vCPUs (AMD EPYC).", "r²SCAN relaxation (8 atoms, 720 k-points, 4 steps): 9 s on 16 vCPUs (AMD EPYC).", "r²SCAN single point with band energies (8 atoms, 360 k-points, bands at 186 k-points): 15 s on 4 vCPUs (AMD EPYC).", "r²SCAN single point with density of states (8 atoms, 245 k-points, 1,960-point k-mesh for the density of states): 16 s on 4 vCPUs (AMD EPYC).", "r²SCAN+SOC single point with density of states (8 atoms, 245 k-points, 1,960-point k-mesh for the density of states): 25 s on 16 vCPUs (AMD EPYC).", "Together these used 17 vCPU-minutes."]}}